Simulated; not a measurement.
{"material": "amorphous SiO₂/largely crystalline HfO₂ with an oxide layer of 75% Be and 25% Sr", "family": "dipole layers between amorphous silica and largely crystalline hafnia", "design": {"dopant": "Be", "codopant": "Sr", "share": 25}, "added_cations_1e14_per_cm2": {"Be": 5.44, "Sr": 1.81}, "method": "Learned potentials made this structure. NEP89 quenched the two films, and PET-MAD relaxed them, and then, with every mass set to 25 u, melted the middle of the stack at 5000 K, held it at 3200 K for 4.5 ps, cooled it to 1400 K in 9 ps and then to 100 K, and relaxed it. r²SCAN at 500 eV (PAW, Γ point, dipole correction) then relaxed it for up to 12 steps, towards 0.12 eV/Å. Atoms tagged 0 stayed where the potentials put them, and those tagged 2 moved as one body. The undoped stacks' and crystalline oxides' values were calculated beforehand in the DFT code, with the same PAW files. A threshold shift is the vacuum step of a blank, which is the same stack with a layer of HfO₂, less this stack's.", "check_against_measurements": "This method missed its check: for six elements, differences between mean shifts were 0.32 V off, where 0.25 was allowed and predicting no change gives 0.44. That supports a large change's direction, and not its size. The other quantities are unchecked. No measured shift was compared for Be. Measured with Sr alone, in other stacks: the most negative of five caps of unknown dose (Kirsch et al., Applied Physics Letters, 2008), whose shifts were 0.25 to 0.6 V in size (Sivasubramani et al., VLSI Symposium 2007).", "limits": "There is no silicon channel, gate metal or fixed charge, and the layer was put at the interface by hand. The potentials have no explicit long-range electrostatics. PET-MAD's energies favour large dipoles more than r²SCAN's do, so it probably exaggerates differences between layers. The slab's free faces can set its gap. The melt's height is fixed by an assumed volume for each oxide, which the added thickness mostly repeats.", "note": "This is one small glass. Its step scatters from glass to glass by 0.6 to 1.2 V, depending on the layer, so only the mean of many is a prediction. A state's shares are as the DFT code divides it among the atoms, and another division would give other shares.", "zero_of_the_shifts": "The blank only adds HfO₂ to HfO₂, which should shift nothing, yet its vacuum step lies 0.26 ± 0.05 V from that of the stack with no layer, for an unknown cause. So the zero of these shifts is unsure by about that much, and those from the blank were mostly more negative than the measured ones.", "threshold_shift_of_all_cells_V": {"mean": -0.321, "standard_error": 0.072, "cells": 128, "mean_from_the_stack_with_no_layer": -0.056}, "r2SCAN": {"vacuum_step_hafnia_less_silica_eV": -1.569, "slab_gap_eV": 4.405, "highest_filled_state_shares": {"Si": 0.0, "O": 0.95, "Hf": 0.05, "Be": 0.0, "Sr": 0.0}, "lowest_empty_state_shares": {"Si": 0.0, "O": 0.4, "Hf": 0.58, "Be": 0.02, "Sr": 0.01}, "threshold_shift_V": -0.125, "largest_force_left_eV_per_angstrom": 0.061, "dopants": {"Be": {"effective_coordination_number": 3.47, "oxygen_bond_angstrom": 1.608, "share_of_its_oxygens_on_Si": 0.3, "share_of_its_oxygens_on_Hf": 0.75}, "Sr": {"effective_coordination_number": 6.74, "oxygen_bond_angstrom": 2.646, "share_of_its_oxygens_on_Si": 0.79, "share_of_its_oxygens_on_Hf": 0.64}}, "Si_O_Si_bridges": 41, "oxygens_on_one_Si": 14, "O_O_bonds": 0}, "structure_from_the_learned_potentials": {"cell_angstrom": [10.5, 10.5, 28.0], "elements": "Si O O O O O Si O O O O O Si Si O Si O O O Si O O O Si O Si Si Si O O Si Si O Si Si Si O O O Si Si O Si O O Si O O O O O Si O Si O O O O Si O Si O Si O O O O O O O O O O O O O O O Hf Hf O O O O O Hf Hf Hf Hf O O O O O O O Hf O Hf Hf O Hf O Hf Hf O O O O O Hf O O O O O O Hf O O O Hf O O Hf Hf O Hf O O Hf O Hf Hf O Hf O O O O O O Hf Hf Be O Be O O Sr Sr Be O O O Be Be Be O O", "tags": "1101111100111111100001001000011101100010000010000010101010100010111001111112221212212121112122112122222122211121121221121211111222122122111222111111111111111111", "positions_angstrom": [[10.253, 2.936, 11.442], [4.595, 1.662, 14.549], [5.498, 1.942, 7.8], [5.364, 7.425, 11.593], [7.955, 8.786, 15.094], [3.598, 7.989, 9.736], [2.5, 6.864, 9.433], [6.956, 2.678, 13.709], [8.62, 5.064, 6.701], [3.021, 6.167, 8.007], [4.66, 9.927, 11.127], [10.193, 6.095, 11.345], [4.916, 8.482, 10.473], [7.851, 9.602, 13.698], [8.956, 3.86, 11.102], [5.56, 5.698, 15.107], [7.583, 5.969, 11.815], [2.45, 4.68, 5.798], [6.457, 4.384, 8.029], [3.416, 8.642, 6.262], [3.221, 0.674, 7.44], [8.322, 5.782, 9.276], [1.993, 8.897, 7.057], [6.089, 3.212, 6.978], [1.885, 4.348, 16.929], [8.752, 9.887, 7.323], [2.376, 6.126, 6.492], [6.188, 8.374, 7.812], [5.011, 3.895, 5.975], [3.854, 1.652, 9.887], [5.869, 1.548, 13.55], [4.133, 0.929, 11.278], [9.232, 0.253, 6.023], [8.766, 5.455, 10.821], [1.144, 5.486, 11.821], [0.744, 7.982, 7.584], [3.233, 3.182, 7.793], [9.786, 8.64, 7.495], [1.064, 7.557, 9.109], [7.53, 5.58, 7.816], [8.826, 3.444, 6.602], [0.48, 1.343, 7.64], [0.002, 1.269, 6.081], [3.533, 9.895, 5.231], [2.308, 5.992, 10.782], [3.462, 3.5, 6.194], [7.404, 2.807, 6.13], [4.726, 8.61, 7.195], [8.807, 0.345, 8.642], [3.287, 2.171, 5.287], [0.181, 10.487, 16.047], [3.953, 1.818, 8.342], [0.222, 8.188, 14.255], [2.821, 0.724, 5.834], [1.945, 10.245, 14.202], [9.991, 2.781, 5.674], [6.451, 0.001, 13.754], [9.069, 2.975, 8.144], [6.688, 7.128, 12.464], [6.768, 6.92, 7.394], [9.789, 1.638, 8.701], [0.836, 6.633, 6.654], [1.711, 8.618, 13.837], [7.237, 9.408, 7.149], [9.117, 0.063, 13.578], [10.319, 1.848, 10.226], [1.107, 3.87, 11.441], [3.229, 7.18, 5.58], [1.272, 0.677, 5.32], [1.551, 5.537, 13.409], [8.405, 10.205, 17.377], [6.129, 8.592, 9.403], [0.891, 5.491, 18.904], [8.746, 1.809, 19.032], [0.42, 6.85, 16.475], [9.915, 5.309, 22.72], [1.858, 5.315, 22.759], [7.426, 3.567, 20.951], [2.343, 2.4, 17.266], [0.71, 0.06, 22.34], [8.722, 8.794, 19.26], [9.952, 3.559, 20.762], [1.859, 8.809, 22.759], [6.88, 3.472, 17.628], [4.66, 5.321, 22.701], [4.588, 0.079, 18.582], [3.29, 8.814, 21.224], [10.201, 3.851, 18.589], [5.138, 3.546, 18.704], [3.623, 8.836, 19.084], [4.661, 1.82, 22.702], [9.3, 4.375, 16.971], [9.952, 7.061, 20.763], [4.701, 7.066, 20.742], [4.309, 2.907, 16.933], [3.122, 0.528, 16.652], [8.543, 5.317, 21.247], [5.258, 1.771, 12.056], [8.542, 1.817, 21.246], [0.71, 7.062, 22.341], [7.428, 7.069, 20.951], [5.951, 0.069, 22.334], [4.66, 8.818, 22.698], [2.118, 6.116, 15.556], [0.712, 3.561, 22.341], [2.172, 0.061, 20.941], [4.7, 3.564, 20.746], [8.482, 7.376, 17.299], [4.056, 5.167, 14.887], [3.569, 5.107, 19.093], [5.952, 3.568, 22.334], [8.772, 5.388, 19.145], [0.399, 8.878, 18.045], [7.1, 5.319, 22.764], [6.026, 8.728, 18.162], [2.174, 3.564, 20.944], [9.915, 8.817, 22.718], [7.563, 5.406, 17.354], [6.877, 4.715, 15.363], [1.862, 1.81, 22.759], [3.391, 1.79, 19.069], [5.952, 7.069, 22.331], [10.3, 2.38, 12.966], [1.987, 8.857, 12.272], [4.692, 7.058, 18.501], [9.829, 8.571, 15.979], [5.666, 0.535, 16.752], [3.292, 1.814, 21.227], [7.103, 1.82, 22.769], [7.424, 0.07, 20.952], [10.01, 0.092, 18.611], [7.1, 8.82, 22.765], [3.29, 5.316, 21.226], [7.355, 1.518, 17.529], [2.172, 7.064, 20.94], [8.542, 8.82, 21.245], [3.062, 6.668, 17.276], [2.823, 7.832, 14.733], [8.379, 2.194, 15.73], [4.699, 0.067, 20.746], [9.92, 1.811, 22.715], [9.95, 0.057, 20.76], [10.121, 7.09, 18.632], [9.946, 1.467, 14.711], [4.545, 1.482, 16.091], [1.419, 2.032, 15.397], [7.654, 8.764, 18.063], [6.048, 5.498, 18.764], [7.572, 8.492, 12.543], [5.292, 8.899, 15.454], [2.746, 3.151, 13.526], [1.796, 0.409, 15.61], [2.748, 1.081, 12.074], [0.65, 1.95, 18.313], [5.965, 1.597, 19.025], [2.336, 5.414, 18.141], [2.156, 10.337, 12.627], [7.436, 3.295, 14.971], [5.714, 6.605, 16.485], [6.05, 6.745, 13.92]]}, "structure_after_r2SCAN": {"cell_angstrom": [10.5, 10.5, 28.0], "elements": "Si O O O O O Si O O O O O Si Si O Si O O O Si O O O Si O Si Si Si O O Si Si O Si Si Si O O O Si Si O Si O O Si O O O O O Si O Si O O O O Si O Si O Si O O O O O O O O O O O O O O O Hf Hf O O O O O Hf Hf Hf Hf O O O O O O O Hf O Hf Hf O Hf O Hf Hf O O O O O Hf O O O O O O Hf O O O Hf O O Hf Hf O Hf O O Hf O Hf Hf O Hf O O O O O O Hf Hf Be O Be O O Sr Sr Be O O O Be Be Be O O", "tags": "1101111100111111100001001000011101100010000010000010101010100010111001111112221212212121112122112122222122211121121221121211111222122122111222111111111111111111", "positions_angstrom": [[10.196, 2.879, 11.428], [4.5, 1.571, 14.489], [5.498, 1.942, 7.8], [5.276, 7.264, 11.487], [7.809, 8.641, 14.98], [3.543, 7.986, 9.707], [2.466, 6.84, 9.426], [6.912, 2.522, 13.634], [8.62, 5.064, 6.701], [3.021, 6.167, 8.007], [4.608, 9.831, 11.17], [10.138, 6.038, 11.306], [4.875, 8.42, 10.448], [7.711, 9.478, 13.6], [8.911, 3.796, 11.052], [5.396, 5.536, 14.994], [7.52, 5.844, 11.794], [2.45, 4.68, 5.798], [6.457, 4.384, 8.029], [3.416, 8.642, 6.262], [3.221, 0.674, 7.44], [8.309, 5.777, 9.268], [1.993, 8.897, 7.057], [6.089, 3.212, 6.978], [1.713, 4.21, 16.766], [8.752, 9.887, 7.323], [2.376, 6.126, 6.492], [6.188, 8.374, 7.812], [5.011, 3.895, 5.975], [3.82, 1.573, 9.868], [5.774, 1.439, 13.496], [4.052, 0.83, 11.253], [9.232, 0.253, 6.023], [8.719, 5.391, 10.797], [1.084, 5.431, 11.771], [0.744, 7.982, 7.584], [3.233, 3.182, 7.793], [9.786, 8.64, 7.495], [1.038, 7.539, 9.106], [7.53, 5.58, 7.816], [8.826, 3.444, 6.602], [0.48, 1.343, 7.64], [0.002, 1.269, 6.081], [3.533, 9.895, 5.231], [2.262, 5.93, 10.749], [3.462, 3.5, 6.194], [7.404, 2.807, 6.13], [4.726, 8.61, 7.195], [8.807, 0.345, 8.642], [3.287, 2.171, 5.287], [0.009, 10.328, 15.953], [3.953, 1.818, 8.342], [0.11, 8.057, 14.188], [2.821, 0.724, 5.834], [1.808, 10.121, 14.122], [9.991, 2.781, 5.674], [6.318, -0.122, 13.686], [9.069, 2.975, 8.144], [6.582, 6.993, 12.391], [6.768, 6.92, 7.394], [9.789, 1.638, 8.701], [0.836, 6.633, 6.654], [1.599, 8.49, 13.771], [7.237, 9.408, 7.149], [8.978, -0.061, 13.478], [10.315, 1.799, 10.223], [1.051, 3.81, 11.43], [3.229, 7.18, 5.58], [1.272, 0.677, 5.32], [1.439, 5.476, 13.366], [8.2, 10.036, 17.274], [6.103, 8.588, 9.403], [0.647, 5.278, 18.781], [8.505, 1.622, 18.945], [0.222, 6.692, 16.397], [9.645, 5.12, 22.615], [1.588, 5.126, 22.654], [7.156, 3.378, 20.846], [2.12, 2.263, 17.173], [0.44, -0.13, 22.235], [8.471, 8.604, 19.157], [9.682, 3.37, 20.658], [1.589, 8.62, 22.654], [6.671, 3.3, 17.551], [4.389, 5.132, 22.596], [4.328, -0.083, 18.474], [3.02, 8.625, 21.12], [9.92, 3.662, 18.492], [4.92, 3.383, 18.62], [3.39, 8.669, 18.976], [4.391, 1.631, 22.598], [9.08, 4.248, 16.861], [9.682, 6.872, 20.658], [4.43, 6.877, 20.638], [4.099, 2.738, 16.858], [2.92, 0.39, 16.559], [8.273, 5.128, 21.142], [5.16, 1.702, 12.016], [8.272, 1.628, 21.142], [0.44, 6.873, 22.237], [7.158, 6.88, 20.847], [5.68, -0.12, 22.23], [4.389, 8.629, 22.594], [1.907, 5.992, 15.468], [0.441, 3.372, 22.237], [1.902, -0.128, 20.836], [4.429, 3.375, 20.642], [8.266, 7.205, 17.183], [3.9, 5.012, 14.751], [3.312, 4.897, 18.987], [5.682, 3.379, 22.229], [8.512, 5.207, 19.044], [0.168, 8.704, 17.975], [6.829, 5.13, 22.659], [5.807, 8.548, 18.036], [1.904, 3.375, 20.84], [9.645, 8.628, 22.614], [7.321, 5.251, 17.259], [6.694, 4.54, 15.271], [1.591, 1.621, 22.654], [3.124, 1.599, 18.971], [5.682, 6.88, 22.226], [10.195, 2.302, 12.937], [1.904, 8.72, 12.211], [4.459, 6.896, 18.4], [9.657, 8.414, 15.892], [5.452, 0.363, 16.662], [3.021, 1.624, 21.122], [6.832, 1.631, 22.664], [7.154, -0.119, 20.848], [9.78, -0.079, 18.52], [6.829, 8.631, 22.66], [3.02, 5.127, 21.122], [7.122, 1.341, 17.444], [1.901, 6.875, 20.835], [8.272, 8.63, 21.141], [2.849, 6.503, 17.2], [2.699, 7.717, 14.693], [8.218, 2.025, 15.694], [4.428, -0.122, 20.641], [9.649, 1.622, 22.611], [9.68, -0.132, 20.655], [9.888, 6.901, 18.527], [9.776, 1.328, 14.639], [4.352, 1.332, 16.015], [1.243, 1.881, 15.308], [7.436, 8.581, 17.945], [5.804, 5.33, 18.671], [7.43, 8.379, 12.442], [5.144, 8.745, 15.37], [2.637, 3.042, 13.494], [1.614, 0.268, 15.529], [2.65, 0.96, 12.019], [0.406, 1.797, 18.192], [5.722, 1.42, 18.936], [2.104, 5.23, 18.02], [2.055, 10.206, 12.556], [7.328, 3.148, 14.916], [5.517, 6.433, 16.377], [5.927, 6.598, 13.835]]}, "run_times": ["melt and quench of 2 cells with the learned potential PET-MAD, 64 runs (160 atoms): 2,404 to 5,234 s each on 4 vCPUs (AMD EPYC, Intel Xeon).", "r²SCAN relaxation, 128 runs (160 atoms): 104 to 851 s each on 16 vCPUs (AMD EPYC, Intel Xeon).", "HSE06 single point, 4 runs (160 atoms): 372 to 573 s each on 16 vCPUs (AMD EPYC, Intel Xeon)."]}